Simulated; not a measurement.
{"title": "A matched pair for the selective deposition of Ru: Ru(tmm)(CO)₃, with SiMe₃(NMe₂) as the inhibitor, on Ru(0001) and on chlorinated HfO₂", "precursor": "Ru(tmm)(CO)₃ [tricarbonyl(trimethylenemethane)ruthenium]", "inhibitor": "SiMe₃(NMe₂) [(dimethylamino)trimethylsilane]", "co-reactant": "H₂ [hydrogen]", "series": ["Selective deposition: Ru(tmm)(CO)₃ [tricarbonyl(trimethylenemethane)ruthenium], after SiMe₃(NMe₂) [(dimethylamino)trimethylsilane], on two surfaces. The first is bare Ru(0001), and the second is each member in turn"], "method": "Plane-wave PAW DFT, on periodic slabs. Learned potentials quenched any glass and proposed the poses and paths, and r²SCAN+rVV10 refined the lowest, so it gives the structures, bond lengths and charges. The other functionals' energies are single points on those structures, with hybrids only where the slab has a gap. A lower pose or path may exist, and only a few sorts of first reaction were searched. On a layer those were up to three sorts at what is left of the surface, and one attack on the inhibitor.", "known_errors": "Such calculations failed our test of whether they predict a measured selectivity. A kinetic rule, which we fixed beforehand, turned their energies into a call of growth on one surface, on the other, or with no selectivity. It was right for 22 of 50 published cases (44%), where always saying “no selectivity” is right for 25. Of the 25 selective cases it got 6 and had 3 backwards, and it called 9 of the other 25 selective. Where all the functionals agreed it was right for 19 of 38. On 24 further cases it got 11, as does that same guess. This tests the slabs, the energies and that rule together, and says nothing of any one energy's accuracy. The simpler comparisons of rates that are given here weren't tested themselves, and neither they nor the methods' agreement should be read as a forecast of whether or where a film grows. Each surface is one small, ideal patch, which is taken to stay as it is. A rate is that of the most reactive site that was found, however scarce, so a face with few such sites can seem as reactive as one with many. Steps, grain boundaries, dirt, later reactions, the precursor's decomposition in the gas and the growth of nuclei are left out, so a ratio of first steps' rates isn't a film's selectivity. This method's transition states missed our check against measurements: r²SCAN+rVV10 put 18 of 19, mostly of small molecules on silicon and metals, lower against the gas than experiments do, and was off by 0.38 eV on average (76% of their mean size, or 3.7 decades in a rate at 250 °C), and rev-vdW-DF2 by 0.30 eV (59%). A second check judged r²SCAN+rVV10's mean errors by pass marks that we fixed beforehand. Its measurements are mostly of small molecules, and its desorptions mostly of weakly bound ones, near 200 K. The 55 free-energy barriers to desorption from metals were 22% off, mostly too high, which passes, but is no better than guessing one value for all (rev-vdW-DF2 was 30% off, mostly too low, and misses). Without Au and Ag r²SCAN+rVV10's error is 32%, which would miss. The 31 on bare oxides and graphite were 18% off, which passes (rev-vdW-DF2 was 29% off, and misses). The 20 prefactors of desorption were 1.5 decades off, mostly too high, which only just passes, but is no better than guessing one value for all. The 16 free-energy barriers to a first reaction on metals were 26% off, mostly too low, which misses (rev-vdW-DF2 was 26% off, mostly too low, and misses). The 14 free-energy barriers to a layer's decomposition on metals were 51% off, mostly too high, which misses, and is no better than guessing one value for all (rev-vdW-DF2 was 50% off, and misses). The worst was four times too high, in a perfect layer that left its fragments no free site, and 3 more layers gave no value. The 10 chances that a precursor reacts at a collision were 4.2 decades off, too high in 8, which misses, and is no better than guessing one value for all (rev-vdW-DF2 was 4.0 decades off, too high in 8, and misses). About half of those references are our estimates from the dose that saturates a face, whereas the calculation is for its best site. The 12 chances that H₂ or CH₄ reacts at a collision with a metal were 1.6 decades off, too high in 12, which passes (rev-vdW-DF2 was 1.0 decades off, too high in 10, and passes). The 43 full layers' densities were 27% off, which misses. On metals the outcome was right for 42 of 43 molecules that react on heating, and 18 of 27 that leave whole, which misses. Another 5 of its slowest cases hadn't ended. No rate was checked for a precursor of Mo, Ru or Hf, on a native oxide, or for any precursor on a layer.", "definitions": "Energies are electronic ones, in eV, with no zero-point term. A binding energy, a top and a reaction energy count from the surface and the molecule apart, and are negative where they lie lower. A reaction's top is its highest saddle, or what stands in for one, and its products may lie higher still. Its barrier is that top above the whole molecule's bound state, as it's given. No barrier was searched between that state and the gas or a path's start, so the desorption barrier is taken as the binding's size. A reaction's values are those of the site where its path was followed, and its product may lie lower at another. A table of the fastest reaction's rates takes each method's own fastest at each temperature. But on a layer each reaction's way in from the gas was followed too, and gives the top where it's the harder step. A layer's loss counts from the intact layer, with any co-reactant apart. It's that of one of the better-held molecules, so a weaker one may go sooner, and the last ones later. A method that has no value for it is given r²SCAN+rVV10's in the fates. Those and the uptakes are a freshly dosed layer's, before any co-reactant. A star marks what is bound to the surface, and ·H a molecule or ligand that has taken up a hydrogen.", "rates": {"about": "Rates are by transition-state theory, from each named method's energies on r²SCAN+rVV10's structures, with a value for each temperature. The spread is the range of the methods' logarithms. rev-vdW-DF2 and optB88-vdW are close kin, so their agreement shows little. Gases are ideal, with their translation, rigid rotation, symmetry number and spin. Calculated vibrations are r²SCAN+rVV10's harmonic ones, of the whole molecule and of the surface's light atoms that it engages. A small imaginary one counts as real, and any under 50 cm⁻¹ is raised to that. Estimated vibrations come from a rule of ours, which turns a gas's rigid motions into soft vibrations and is fitted to calculated ones, so their prefactors are only typical ones. On 919 calculated states, most of them outside that fit, it misses the free energy's thermal part by 12% on average (about 13-fold in a rate at 280 °C), and by far more with bulky ligands, so it's shifted to match a like calculated state where there is one. For a bulky precursor that is bonded or reacting on an insulator's layer, that shift instead comes from fits of ours to how tightly its structure is held, made on about 4,000 calculated states. With each face left out in turn, they miss those states' thermal part by 5% on average (about threefold in a rate at 250 °C). They're less sure in the most crowded states, and at a top that is no saddle. On a conductor's layer the same fits are used, and are less sure, since they were made on insulators. They're corrected there by half of their mean miss on the clean face, for that precursor or else for others. Every site is taken to cover 0.2 nm², to match the calculated one, to ignore its neighbours and to trap each molecule that strikes it while it's empty. Desorption follows from that by detailed balance. “At once” marks a constant over kT/h, about 10¹³ s⁻¹, where this theory fails and no spread is given. A reaction's rate is how fast an unreacted site is converted for good, if that were its only reaction. A product can fall back until its by-product leaves, or until a further step uses it up, which is assumed to take a second. Only the time that a site spends unreacted is counted, unless a reaction's note says otherwise, so a rate can exceed that step's. A layer's group that leaves as a molecule counts as lost only once it's in the gas. An H atom that splits off an arriving molecule on a metal is assumed not to return. The rate includes the wait for a molecule, so it can't exceed the collisions, and methods that all reach that limit may still differ on the barrier. Tunnelling, other conformers and a weakly bound molecule's free gliding are left out, so the spread isn't the whole error. These are single steps on an ideal face, and not rates of growth.", "celsius": [150, 250, 350], "pressures_Pa": {"precursor": 10, "inhibitor": 100, "co-reactant": 100}}, "surfaces": {"Ru(0001)": {"is": "bare Ru(0001)", "work_function_eV": {"r²SCAN+rVV10": 5.15}}, "chlorinated HfO₂": {"is": "chlorinated monoclinic HfO₂(-111), with 2.3 terminal Cl and 6.9 bridging Cl per nm²", "note": "Its Cl are crowded, as close as about 3 Å, so taking one off also releases strain.", "slab's_band_edges_from_the_vacuum_eV": {"r²SCAN+rVV10": {"highest_filled": -7.85, "lowest_empty": -4.2}, "HSE06-D3(BJ)": {"highest_filled": -8.45, "lowest_empty": -3.81}}}}, "precursor_on_the_clean_surfaces": {"Ru(0001)": {"cell": "1.01 nm², 64 atoms before the gas, 3×3 k-points and 540 eV", "doubts": ["Some of these results are doubtful; see the notes after them."], "whole_molecule": {"held_by": "10 bonds between its C and the face's Ru, 3 bonds between its Ru and the face's Ru and 1 bond between its O and the face's Ru", "shortest_distances_Å": {"its C to the face's Ru": 2.0, "its Ru to the face's Ru": 2.66, "its O to the face's Ru": 2.19}, "its_most_stretched_bond": "Ru–C, by 61%", "bader_charge_of_the_bound_molecule_e": -1.39, "binding_energy_eV": {"r²SCAN+rVV10": -4.17, "rev-vdW-DF2": -3.54, "optB88-vdW": -3.2, "spread": "0.97 eV (23%)"}, "vibrations": "calculated", "desorption": {"log10_prefactor_per_second_at_250_C": 18.9, "log10_rate_constant_per_second": {"r²SCAN+rVV10": [-32.3, -22.5, -15.8], "rev-vdW-DF2": [-24.7, -16.3, -10.7], "optB88-vdW": [-20.7, -13.1, -8.0], "spread": [11.6, 9.4, 7.8]}}}, "fastest_reaction_by_r²SCAN+rVV10_at_250_C": {"equation": "Ru(tmm)(CO)₃ → C₇H₅O₃Ru* + H*, by C–H scission", "doubts": ["Its top is the highest structure on the lowest way through all that DFT's search calculated, and may be no true saddle.", "Some of these results are doubtful; see the notes after them."], "sort": "scission of one of its C–H bonds", "lengths_at_its_top_Å": {"C–H, parting": 1.57}, "bader_charge_of_the_gas's_atoms_at_its_end_e": -1.74, "reaction_energy_eV": {"r²SCAN+rVV10": -4.55, "rev-vdW-DF2": -3.88, "optB88-vdW": -3.49, "spread": "1.06 eV (23%)"}, "vibrations": "calculated", "log10_prefactor_per_second_at_250_C": 13.1, "notes_on_the_results": {"doubts": ["An approximate top stands in for its transition state, so its rate is rough."]}}, "other_reactions": [{"equation": "Ru(tmm)(CO)₃ → Ru(tmm)(CO)₂* + CO*", "doubts": ["Some of these results are doubtful; see the notes after them."], "r²SCAN+rVV10": {"reaction_energy_eV": -4.26}, "notes_on_the_results": {"doubts": ["At 250 °C its product mostly falls back.", "Its top has no imaginary vibration among the atoms that were moved, so it's very flat, or needs more of the face to move.", "Its reaction energy is that of a lower form of the product, to which no way was calculated."]}}], "notes_on_the_results": {"doubts": ["The bound molecule has a bond far longer than in the gas (Ru–C, by 61%), so it's only loosely called whole. Its binding, and the barriers that count from it, are those of a molecule that has already opened or partly come apart."]}}, "chlorinated HfO₂": {"cell": "1.31 nm², 120 atoms before the gas, 1×1 k-points and 540 eV", "whole_molecule": {"held_by": "no bond or hydrogen bond, going by distances", "shortest_distances_Å": {"its H to the face's Cl": 2.83}, "bader_charge_of_the_bound_molecule_e": -0.01, "binding_energy_eV": {"r²SCAN+rVV10": -0.51, "rev-vdW-DF2": -0.43, "optB88-vdW": -0.62, "HSE06-D3(BJ)": -0.62, "ωB97M-V": -0.58, "spread": "0.19 eV (37%)"}, "vibrations": "calculated", "desorption": {"log10_rate_constant_per_second": {"r²SCAN+rVV10": [12.1, "at once", "at once"], "rev-vdW-DF2": ["at once", "at once", "at once"], "optB88-vdW": [10.8, 12.0, 12.8], "HSE06-D3(BJ)": [10.8, 12.0, 12.8], "ωB97M-V": [11.4, 12.5, "at once"]}}}, "fastest_reaction_by_r²SCAN+rVV10_at_250_C": {"equation": "Ru(tmm)(CO)₃ → Ru(tmm)(CO)₂* + CO", "sort": "loss of its CO to the gas", "lengths_at_its_top_Å": {"Ru–C, parting": 2.89, "Ru–Cl, forming": 3.03}, "reaction_energy_with_the_by_product_in_the_gas_eV": {"r²SCAN+rVV10": 1.17, "rev-vdW-DF2": 1.2, "optB88-vdW": 0.99, "HSE06-D3(BJ)": 0.95, "spread": "0.25 eV (21%)"}, "desorption_barrier_of_the_by_product_eV": {"r²SCAN+rVV10": 0.2, "rev-vdW-DF2": 0.19, "optB88-vdW": 0.26, "HSE06-D3(BJ)": 0.25, "spread": "0.07 eV (35%)"}, "vibrations": "calculated", "log10_prefactor_per_second_at_250_C": 14.1}}}, "inhibitor_on_the_clean_surfaces": {"Ru(0001)": {"cell": "1.01 nm², 64 atoms before the gas, 3×3 k-points and 510 eV", "whole_molecule": {"held_by": "1 bond between its N and the face's Ru", "shortest_distances_Å": {"its N to the face's Ru": 2.35}, "its_most_stretched_bond": "Si–N, by 5%", "bader_charge_of_the_bound_molecule_e": 0.03, "binding_energy_eV": {"r²SCAN+rVV10": -1.45, "rev-vdW-DF2": -1.1, "optB88-vdW": -1.15, "spread": "0.35 eV (24%)"}, "vibrations": "calculated", "desorption": {"log10_prefactor_per_second_at_250_C": 18.7, "log10_rate_constant_per_second": {"r²SCAN+rVV10": [1.7, 5.0, 7.2], "rev-vdW-DF2": [5.9, 8.4, 10.0], "optB88-vdW": [5.3, 7.9, 9.6], "spread": [4.2, 3.4, 2.8]}}}, "fastest_reaction_by_r²SCAN+rVV10_at_250_C": {"equation": "SiMe₃(NMe₂) → C₅H₁₄NSi* + H*, by C–H scission", "doubts": ["Some of these results are doubtful; see the notes after them."], "sort": "scission of one of its C–H bonds", "lengths_at_its_top_Å": {"C–H, parting": 1.45}, "bader_charge_of_the_gas's_atoms_at_its_end_e": -0.6, "reaction_energy_eV": {"r²SCAN+rVV10": -2.25, "rev-vdW-DF2": -1.81, "optB88-vdW": -1.68, "spread": "0.57 eV (25%)"}, "vibrations": "calculated", "log10_prefactor_per_second_at_250_C": 12.0, "notes_on_the_results": {"doubts": ["Its reaction energy is that of a lower form of the product, to which no way was calculated."]}}, "other_reactions": [{"equation": "SiMe₃(NMe₂) → SiMe₃* + NMe₂*", "doubts": ["Some of these results are doubtful; see the notes after them."], "r²SCAN+rVV10": {"reaction_energy_eV": -2.14}, "notes_on_the_results": {"doubts": ["No path was found.", "On its path the molecule comes near its periodic image, so the values include that contact.", "Its reaction energy is that of a lower form of the product, to which no way was calculated."]}}]}, "chlorinated HfO₂": {"cell": "1.31 nm², 120 atoms before the gas, 1×1 k-points and 540 eV", "whole_molecule": {"held_by": "no bond or hydrogen bond, going by distances", "shortest_distances_Å": {"its H to the face's Cl": 2.81}, "bader_charge_of_the_bound_molecule_e": 0.01, "binding_energy_eV": {"r²SCAN+rVV10": -0.51, "rev-vdW-DF2": -0.46, "optB88-vdW": -0.66, "HSE06-D3(BJ)": -0.63, "spread": "0.20 eV (39%)"}, "vibrations": "calculated", "desorption": {"log10_rate_constant_per_second": {"r²SCAN+rVV10": [12.5, "at once", "at once"], "rev-vdW-DF2": ["at once", "at once", "at once"], "optB88-vdW": [10.7, 12.0, 12.8], "HSE06-D3(BJ)": [11.0, 12.2, 13.0]}}}, "fastest_reaction_by_r²SCAN+rVV10_at_250_C": {"equation": "Cl* + SiMe₃(NMe₂) → NMe₂* + SiMe₃Cl", "sort": "a swap of its NMe₂ for the face's Cl", "lengths_at_its_top_Å": {"Si–N, parting": 2.43, "Si–Cl, forming": 2.29, "N–Hf, forming": 2.29}, "reaction_energy_with_the_by_product_in_the_gas_eV": {"r²SCAN+rVV10": 0.55, "rev-vdW-DF2": 0.52, "optB88-vdW": 0.48, "HSE06-D3(BJ)": 0.57, "spread": "0.09 eV (16%)"}, "desorption_barrier_of_the_by_product_eV": {"r²SCAN+rVV10": 0.38, "rev-vdW-DF2": 0.35, "optB88-vdW": 0.5, "HSE06-D3(BJ)": 0.5, "spread": "0.15 eV (39%)"}, "vibrations": "calculated", "log10_prefactor_per_second_at_250_C": 9.8}}}, "inhibitor_layers": {"Ru(0001)": {"form": "a layer of SiC₅H₁₄N from SiMe₃(NMe₂), held by C–Ru and N–Ru bonds (SiMe₃(NMe₂) → SiC₅H₁₄N* + ½ H₂)", "molecules_in_the_cell": 3, "molecules_per_nm2": 1.9, "height_Å": 5.4, "bonds_to_the_face": {"C–Ru": {"for_each_molecule": 3.0, "mean_Å": 2.33}, "N–Ru": {"for_each_molecule": 1.0, "mean_Å": 2.34}}, "share_of_the_face_hidden_from_above": 0.8, "widest_opening_from_above_Å": 1.8, "widest_opening_with_one_missing_Å": 7.6, "energy_of_adding_the_first_eV": {"r²SCAN+rVV10": -1.65, "rev-vdW-DF2": -1.35, "optB88-vdW": -1.29, "spread": "0.36 eV (22%)"}, "loss_by_heat": {"equation": "C₅H₁₄NSi* → CH₂* + C₄H₁₂NSi*", "doubts": ["Only the scission of one of each molecule's Si–C bonds was searched. Its other bonds may part far sooner.", "Some of these results are doubtful; see the notes after them."], "reaction_energy_eV": {"r²SCAN+rVV10": -0.73, "rev-vdW-DF2": -0.68, "optB88-vdW": -0.59, "spread": "0.14 eV (19%)"}, "vibrations": "calculated and estimated", "log10_rate_of_crossing_its_top_per_molecule_per_second": {"r²SCAN+rVV10": [10.1, 10.6, 11.0], "rev-vdW-DF2": [10.3, 10.8, 11.1], "optB88-vdW": [9.4, 10.1, 10.5], "spread": [0.9, 0.7, 0.6]}, "notes_on_the_results": {"doubts": ["By r²SCAN+rVV10 at 250 °C its product mostly falls back, so its rate of crossing is an upper limit on its decomposing by this path.", "Another proposed path, which might be lower, came to nothing in DFT.", "In C₅H₁₄NSi* → CH₂* + C₄H₁₂NSi* nothing was followed to the gas. Its products were reached by no joined path, and may still lie far above their lowest places. So the molecule may decompose nearly as fast as it crosses that top.", "Its reaction energy is that of a lower form of the product, to which no way was calculated."]}}, "loss_by_H₂": {"equation": "C₅H₁₄NSi* + H₂ → SiMe₃(NMe₂) + H*", "doubts": ["Some of these results are doubtful; see the notes after them."], "reaction_energy_with_the_by_product_in_the_gas_eV": {"r²SCAN+rVV10": 0.61, "rev-vdW-DF2": 0.45, "optB88-vdW": 0.54, "spread": "0.16 eV (26%)"}, "vibrations": "calculated", "log10_rate_per_molecule_per_second": {"r²SCAN+rVV10": [-1.6, 2.5, 4.5], "rev-vdW-DF2": [1.6, 3.6, 3.9], "optB88-vdW": [2.0, 3.4, 3.5], "spread": [3.6, 1.1, 1.0]}, "notes_on_the_results": {"doubts": ["Its path passes through a minimum at -1.14 eV in r²SCAN+rVV10, and its rate includes the wait there, with another state's vibrations standing in for that minimum's.", "This is of H₂'s binding. The face has rearranged under the bound molecule, in that 2 of its Ru–C and 1 of its Ru–H bonds parted. The binding includes that, and no barrier to it was searched for.", "This is of H₂'s binding. The bound molecule has a bond far longer than in the gas (H–H, by 31%), so it's only loosely called whole.", "The layer is crowded, in that its weakest molecule gains 0.4 eV less than a lone one in r²SCAN+rVV10. Any one molecule's loss can relieve that, so a fast loss may only thin the layer."]}}}, "chlorinated HfO₂": {"no_layer": "No layer was built, since by r²SCAN+rVV10 the whole molecule leaves within a second even at 100 °C, and no reaction that was found would leave a lasting product within an hour at 1 kPa and up to 400 °C."}}, "precursor_on_a_full_layer": {"Ru(0001)": {"note": "These take the layer as given, though r²SCAN+rVV10 doesn't show it to stay at 150 or 250 or 350 °C.", "cell": "1.57 nm², with 163 atoms in the slab and its layer, 2×2 k-points and a cutoff of 540 eV", "not_searched": ["No attack on the inhibitor was searched, since none of the usual sorts suits it and this precursor."], "whole_molecule": {"held_by": "no bond or hydrogen bond, going by distances", "shortest_distances_Å": {"its O to an inhibitor's H": 2.4}, "height_of_its_Ru_above_the_undisturbed_layer's_highest_heavy_atom_Å": 2.3, "bader_charge_of_the_bound_molecule_e": -0.02, "binding_energy_eV": {"r²SCAN+rVV10": -0.45, "rev-vdW-DF2": -0.33, "optB88-vdW": -0.55, "spread": "0.22 eV (49%)"}, "vibrations": "estimated", "desorption": {"log10_rate_constant_per_second": {"r²SCAN+rVV10": ["at once", "at once", "at once"], "rev-vdW-DF2": ["at once", "at once", "at once"], "optB88-vdW": [12.3, "at once", "at once"]}}}, "notes_on_the_results": {"doubts": ["The whole precursor binds more strongly once it has entered between the inhibitors, which is listed as a reaction."]}}}, "precursor_on_a_layer_with_one_molecule_missing": {"Ru(0001)": {"note": "These take the layer as given, though r²SCAN+rVV10 doesn't show it to stay at 150 or 250 or 350 °C.", "cell": "1.57 nm², with 142 atoms in the slab and its layer, 2×2 k-points and a cutoff of 540 eV", "not_searched": ["No further reaction was searched, since in the learned potential the precursor reacts freely with the face itself."], "whole_molecule": {"held_by": "bonding of its C to the face's Ru, bonding of its Ru to the face's Ru and bonding of its O to the face's Ru", "shortest_distances_Å": {"its Ru to the face's Ru": 2.62, "its C to the face's Ru": 1.95}, "height_of_its_Ru_above_the_undisturbed_layer's_highest_heavy_atom_Å": -2.3, "bader_charge_of_the_bound_molecule_e": -1.38, "binding_energy_eV": {"r²SCAN+rVV10": -3.9, "rev-vdW-DF2": -3.33, "optB88-vdW": -3.19, "spread": "0.71 eV (18%)"}, "vibrations": "estimated", "desorption": {"log10_prefactor_per_second_at_250_C": 19.0, "log10_rate_constant_per_second": {"r²SCAN+rVV10": [-27.3, -18.4, -12.4], "rev-vdW-DF2": [-20.4, -12.9, -7.8], "optB88-vdW": [-18.8, -11.6, -6.7], "spread": [8.5, 6.8, 5.7]}}}, "fastest_reaction_by_r²SCAN+rVV10_at_250_C": {"equation": "Ru(tmm)(CO)₃ → Ru(tmm)(CO)₂* + CO*", "doubts": ["Some of these results are doubtful; see the notes after them."], "sort": "scission of its Ru–CO bond", "reaction_energy_eV": {"r²SCAN+rVV10": -3.65, "rev-vdW-DF2": -2.98, "optB88-vdW": -2.99, "spread": "0.67 eV (18%)"}, "vibrations": "estimated", "notes_on_the_results": {"doubts": ["Its energy rises all the way to its products, with no transition state. By r²SCAN+rVV10 at 250 °C its product mostly falls back, so its rate rests on the assumed further step, and would be higher if that is quicker, as when its parts move apart on the metal or one of them desorbs."]}}}}, "comparison": {"about": "These are calculated steps on ideal slabs, and no forecast of whether or where a film grows, even where the methods agree. A rule that we built on such steps called 22 of 50 published cases of selective deposition rightly (44%), where always saying “no selectivity” gets 25. What follows comes from the same states as the rates above. The precursor's uptake is how often an empty site gains it for at least a second. Where the bound molecule stays that long, every collision is assumed to count, less any that a calculated saddle before that state turns back. Otherwise it's the collisions times the chance of its likeliest reaction that leaves its central atom there. It has a range where a product can fall back or carry that atom off, or where the whole molecule, if it ignored its neighbours, would fill most sites but leaves within a second, as the further step that uses that state up takes a second or no time. Where r²SCAN+rVV10 has a by-product leave within that second, its calculated exit is the further step, and gives no range. By our own criterion the inhibitor stays where a lone molecule takes the layer's form within 100 s at 100 Pa, and then can't return to the gas within a second. A form that loses an H to a metal, or an acidic one to a bare metallic nitride's N or a metal's adsorbed O (whose hop to the metal is assumed), stays instead unless it's over 0.2 eV uphill in free energy, with that H adsorbed or gone as H₂ at 0.1 Pa, and always where we lack the H's energy. The layer is then taken to be complete, unless heat removes one of its molecules, or takes one over the top of a scission on a metal (other than a β hydrogen's), within a second, which may only thin it, and the precursor then has no rate. Nor has it where a form that wouldn't last crosses such a top, or loses one of two fragments other than H, sooner than it returns to the gas. Otherwise, where no form stays the surface is taken to be clean, though a few molecules may still break there, and where only another form does, whose layer wasn't calculated, the precursor has no rate. A layer is full by our own cut-off on what a further molecule gains, and a missing molecule's site is as it was before the inhibitor came. Further bonds, cross-links and reactions of a molecule's leftover ligands are left out, and only a few sorts of loss were searched. A form that has given off a by-product is assumed not to return, though on a hydroxylated oxide it might, by taking a neighbouring OH's proton.", "the_inhibitor's_fate": {"Ru(0001)": {"note": "These leave out a possible way of decomposing, which wasn't searched.", "r²SCAN+rVV10": ["thins or decomposes", "thins or decomposes", "thins or decomposes"], "rev-vdW-DF2": ["thins or decomposes", "thins or decomposes", "thins or decomposes"], "optB88-vdW": ["thins or decomposes", "thins or decomposes", "thins or decomposes"]}, "chlorinated HfO₂": {"r²SCAN+rVV10": ["reacts too slowly to stay", "reacts too slowly to stay", "reacts too slowly to stay"], "rev-vdW-DF2": ["reacts too slowly to stay", "reacts too slowly to stay", "reacts too slowly to stay"], "optB88-vdW": ["reacts too slowly to stay", "reacts too slowly to stay", "reacts too slowly to stay"], "HSE06-D3(BJ)": ["reacts too slowly to stay", "reacts too slowly to stay", "reacts too slowly to stay"]}}, "log10_of_the_precursor's_uptake_on_Ru(0001)_over_that_on_chlorinated HfO₂": {"without the inhibitor": {"r²SCAN+rVV10": [20.4, 17.1, 14.8], "rev-vdW-DF2": [20.8, 17.4, 15.0], "optB88-vdW": [17.6, 14.8, 12.9], "spread": [3.2, 2.6, 2.1]}}, "at_250_C": {"the inhibitor": "By r²SCAN+rVV10, on Ru(0001) the inhibitor thins or decomposes, and on chlorinated HfO₂ it reacts too slowly to stay. On Ru(0001) heat breaks up a better-held molecule of the layer in very roughly 10^-11 s (C₅H₁₄NSi* → CH₂* + C₄H₁₂NSi*, -0.7 eV), though its fragments may rejoin. What that leaves can differ from the calculated gap. On Ru(0001) H₂ removes a better-held molecule of the layer in about 10^-3 s (C₅H₁₄NSi* + H₂ → SiMe₃(NMe₂) + H*, +0.6 eV), which may only thin it, as it's crowded. What that leaves can differ from the calculated gap.", "without the inhibitor": "By r²SCAN+rVV10, on Ru(0001) the precursor binds by 4.2 eV and stays, and is assumed to be taken up at every collision, which is an upper limit, as any barrier on its way in is left out. On Ru(0001) its bound state already has a bond far longer than in the gas, and so is partly reacted. On chlorinated HfO₂ the precursor is taken up by reacting (Ru(tmm)(CO)₃ → Ru(tmm)(CO)₂* + CO), at under 10^-10 s⁻¹. Its calculated uptake is at least tenfold faster on Ru(0001) by all 3 methods."}}, "run_times": {"about": "Measured hours of all the calculations that this pair draws on, most of which other records share. A card is a GPU.", "programs": ["dft", "dft", "PET-MAD-S 1.6.0", "simple-dftd3 1.7"], "r²SCAN+rVV10": {"core_hours": 1917.24}, "rev-vdW-DF2": {"core_hours": 175.05}, "optB88-vdW": {"core_hours": 182.85}, "HSE06-D3(BJ)": {"core_hours": 120.96, "card_hours": 0.01}, "ωB97M-V": {"core_hours": 61.3, "card_hours": 0.01}, "searches, and other runs": {"core_hours": 472.36, "card_hours": 0.14}}}